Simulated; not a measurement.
{"formula": "LaRh2As2", "space_group": "C2/m", "property": "Bader charges", "method": {"name": "r²SCAN, with Bader's analysis of the density", "program": "our DFT code", "known_error": "In our tests on over 100 crystals, our DFT code's and VASP's mean charges of an element differed by 0.01 e in the median, and by about 0.3 e at most, in perchlorates, where our DFT code's match a calculation with all the electrons."}, "notes": ["A Bader charge is not an oxidation state: in a salt it's usually smaller, and in an alloy it also counts how the atoms share the space.", "Our own script averages the atoms' charges, and gives any maximum of the density on a bond between two like atoms of a non-metal or metalloid to those atoms.", "Electrons between the atoms, as in an electride, count as an atom's unless the density has a maximum there."], "caution": "The crystal's structure or ground state is in some doubt; see the notes after the results.", "values": {"mean_charges_e": {"La": 1.63, "Rh": -0.49, "As": -0.33}, "mean_basin_volumes_Å3": {"La": 21.6, "Rh": 18.4, "As": 19.2}}, "structure": {"cell": {"a": 5.731, "b": 6.764, "c": 5.702, "beta": 118.66}, "sites": [["La", "2a", 0, 0, 0], ["Rh", "4h", 0, 0.2142, 0.5], ["As", "4i", 0.3907, 0, 0.7104]], "relaxed_in": "r²SCAN", "starting_structure": "a calculated one from the Alexandria database"}, "ground_state": {"method": "r²SCAN", "program": "our DFT code", "energy_above_hull_meV_per_atom": 60, "magnetic_order": "none"}, "notes_on_the_results": {"notes": ["The remaining notes are on the crystal's structure and ground state.", "The crystal lies 60 meV per atom above another structure of this formula, one from the Materials Project in space group P4/nmm."]}, "run_times": {"this_property": ["Our DFT code, r²SCAN single point with Bader charges (5 atoms, 1,089 k-points): 32 s on 4 vCPUs (Intel Xeon)."]}}